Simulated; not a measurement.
{"formula": "Li3YAc2Se6", "space_group": "C2/m", "property": "band gap", "method": {"name": "HSE06, without phonons or spin–orbit coupling, but for the values that name the coupling", "program": "dft", "known_error": "In our tests on 150 semiconductors to which it gave 1 to 4 eV, HSE06 missed the measured gap by 0.3 eV on average, and was up to about 1 eV too narrow in ionic ones."}, "notes": ["HSE06's band edges were sought on its k-mesh, at points where the ground state's bands lie at or near their edges, and where its own levels pointed to a narrower gap. So a place that symmetry doesn't fix is usually taken from those bands, and is only rough.", "The change that spin–orbit coupling makes to the gap is from HSE06 made self-consistent with it.", "In our tests on 16 gaps under 4 eV, HSE06 with the coupling was 0.2 eV narrower than measured on average, and it can be 1 eV narrower in an ionic crystal.", "Coordinates of k are in the reciprocal axes of the conventional cell."], "structure": {"cell": {"a": 17.924, "b": 4.244, "c": 7.876, "beta": 90.7}, "sites": [["Li", "2a", 0, 0, 0], ["Li", "4i", 0.3781, 0, 0.774], ["Y", "2c", 0, 0, 0.5], ["Ac", "4i", 0.307, 0, 0.2446], ["Se", "4i", 0.1572, 0, 0.0254], ["Se", "4i", 0.1592, 0, 0.4728], ["Se", "4i", 0.4843, 0, 0.2541]], "relaxed_in": "r²SCAN+rVV10", "starting_structure": "a calculated one from the Alexandria database"}, "values": {"band_gap_eV": 2.46, "gap_type": "indirect", "valence_top_at": "near k = (0, 0.13, 0)", "conduction_bottom_at": "near k = (1, 0.36, 0)", "least_direct_gap_eV": 2.55, "least_direct_gap_at": "Γ", "band_gap_with_spin_orbit_eV": 2.39, "least_direct_gap_with_spin_orbit_eV": 2.47}, "ground_state": {"method": "r²SCAN+rVV10", "program": "dft", "energy_above_hull_meV_per_atom": 26, "band_gap_eV": 2.07, "band_gap_with_spin_orbit_eV": 2.01, "magnetic_order": "none"}, "run_times": {"this_property": ["HSE06 single point with band energies (12 atoms, 36 k-points, bands at 6 k-points): 38 s on 32 vCPUs (Intel Xeon).", "HSE06 single point with band energies (12 atoms, 15 k-points, bands at 2 k-points): 22 s on 16 vCPUs (Intel Xeon).", "HSE06+SOC single point with band energies (12 atoms, 15 k-points, bands at 2 k-points): 12 min on 32 vCPUs (Intel Xeon).", "Together these used 6.8 vCPU-hours."]}}